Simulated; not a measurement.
{"title": "Infrared bands before and after a step. H* + H* → H₂(g), with both atoms from the first of two neighbouring top atoms that aren't dimerised (SiH–H and SiH–H) on H-covered Si(001)-2×1", "sort": "recombinative desorption", "process": "epitaxy on Si from the vapour, or its doping, pretreatment or contamination", "equation": "H* + H* → H₂(g)", "surface": "H-covered Si(001)-2×1: rows of dimers, of which one in eight is opened into two units like those of the dihydride. Each dangling bond bears H. The site is two neighbouring top atoms that aren't dimerised (Si and Si), which each bear H. Each also has an outer H. In this step both atoms leave the first. A later move of H from the second, which would give a monohydride dimer, wasn't sought. In the equation, * marks a group on the surface.", "series": [{"series": "recombinative desorption, as the site changes (reaction: H* + H* → H₂(g); crystal: Si; face: (001)-2×1; cover of the other sites: H)", "what_changes": "the site", "here": "with both atoms from the first of two neighbouring top atoms that aren't dimerised (SiH–H and SiH–H)"}, {"series": "recombinative desorption, as the reaction changes (crystal: Si; face: (001)-2×1; cover of the other sites: H; site: two neighbouring top atoms that aren't dimerised, of which only the first reacts)", "what_changes": "the reaction", "here": "H* + H* → H₂(g), with both atoms from the first of two neighbouring top atoms that aren't dimerised (SiH–H and SiH–H)"}, {"series": "recombinative desorption, as the crystal changes (reaction: H* + H* → H₂(g); face: (001)-2×1; cover of the other sites: H; site: two neighbouring top atoms that aren't dimerised, of which only the first reacts)", "what_changes": "the crystal", "here": "Si, with both atoms from the first of two neighbouring top atoms that aren't dimerised (SiH–H and SiH–H)"}, {"series": "recombinative desorption, as the site's atoms change (reaction: H* + H* → H₂(g); crystal: Si; face: (001)-2×1; cover of the other sites: H; site: two neighbouring top atoms that aren't dimerised, of which only the first reacts)", "what_changes": "the site's atoms", "here": "with both atoms from the first of two neighbouring top atoms that aren't dimerised (SiH–H and SiH–H)"}, {"series": "recombinative desorption, as the strain changes (reaction: H* + H* → H₂(g); crystal: Si; face: (001)-2×1; cover of the other sites: H; with both atoms from the first of two neighbouring top atoms that aren't dimerised (SiH–H and SiH–H))", "what_changes": "the strain", "here": "none"}, {"series": "recombinative desorption, as the top layers change (reaction: H* + H* → H₂(g); crystal: Si; face: (001)-2×1; cover of the other sites: H; site: two neighbouring top atoms that aren't dimerised, of which only the first reacts)", "what_changes": "the top layers", "here": "the crystal's own, with both atoms from the first of two neighbouring top atoms that aren't dimerised (SiH–H and SiH–H)"}], "method": {"structures": "The slab has 7 atomic layers, and was built at the bulk's r²SCAN+rVV10 lattice constants. Its lowest two layers are held, as is the underside's ending of H. The top's reconstruction and cover were chosen, and weren't tested against others. A learned potential (or in a few steps a rule) proposed the step's product, and r²SCAN+rVV10 in our DFT code relaxed it and the surface before the step. Lower forms may exist. The periodic cell is 15.37 by 15.37 Å at 90°, with about 10 Å of vacuum along z. For this record each method relaxed all but the 64 held atoms again, in that same cell, by our quasi-Newton optimiser on VASP's forces, to 0.015 eV/Å unless a doubt says otherwise.", "dft": "Plane-wave PAW DFT in VASP 6.6.1, with a cutoff of 520 eV, the single k-point (0.25, 0.25), Gaussian smearing of 0.02 eV, a dipole correction, and no spin unless a note says so. A value is r²SCAN+rVV10's unless it names another method.", "vibrations": "Each method's force constants are from central differences of its forces, at ±0.03 Å, or ±0.015 Å for an H on C, N, O, F or another H. Only the atoms whose positions are listed move: the added and the reacting groups, some other groups whose bond to H the step stretches, shortens or turns, and some of the atoms that hold them. The others are held in place, and atoms that a translation of the slab relates share their constants.", "bands": "A band gathers nearby modes with one assignment, and gives their summed intensity and their mean wavenumber, weighted by the intensities of r²SCAN+rVV10's modes. Another method's modes, and those with every moving H replaced by D, are matched by overlap, and left out where that is poor. Modes under 300 cm⁻¹ aren't given, nor the slab's own, nor most that are dark because like groups move out of phase. A band's coupling is the kinetic energy that the held neighbours would have as free masses, as a share of its own. It's stated from 4%, where the band is less sure, and the band is left out from 8%, or from 30% for a ligand's own motion. Some that are given still lie among the slab's own phonons, and would mix with them.", "assignments": "Our code makes the assignments, by each bond's share of the potential energy and the bends' kinetic energies. Shares are rough for bends, and for bonds in a ring or a bridge, so a name with a share under half is unsure too. “On” lists a group's bonded neighbours, and a dash says nothing of a bond's order. Symmetric and antisymmetric compare a bridge's bonds to like atoms, and otherwise the like bonds of the atom that is named first. A force constant is the Cartesian one between the bond's two atoms, along the bond, and not a valence one.", "intensities": "An intensity is the usual double-harmonic one, per mole of cells, for only the named directions of the field. The normal one is from the slope of the whole cell's dipole, so it includes the slab's screening, and is that for a field in the vacuum. That slope is found from the forces in fields of ±0.1 V/Å. The in-plane one sums both directions, from PBEsol's Born charges by perturbation theory, with no dipole correction. These are rough on so few k-points, and what their sum misses zero by is taken off the slab's own heavy atoms. ", "anharmonicity": "“With anharmonicity” is an estimate for stretches of H, which takes each bond as a Morse oscillator whose exponent is from DFT's forces at ±0.06 Å, with one exponent for all of a carbon's H. It's rough for hydrogen-bonded groups."}, "known_errors": ["Against 31 measured bands of groups on semiconductors, r²SCAN+rVV10's wavenumbers (with anharmonicity for stretches of H, and otherwise harmonic) are a median 0.6% off, or 12 cm⁻¹, with 12 too high. 30 are within 6%, and the worst is 7% off. Of 23 differences of 20 cm⁻¹ or more between like bands, 23 have the right sign, and their median error is 30%. That passed our marks, which were a median of 2.5%, nine in ten within 6%, four signs in five, and differences to 50%.", "Intensities weren't checked on surfaces. In 21 measured bands of 8 small gases, r²SCAN+rVV10's are a median 18% off, and lie between 0.7 and 1.6 times the measured ones, which are themselves unsure by 10 to 20%.", "On 10 structures, letting one more shell of atoms move moved the bands above 1200 cm⁻¹ by a median of under 0.1% (at most 0.9%), and moved or split the lower ones by a median 0.7% (at most 7.4%). The former's intensities of over 10 km/mol changed by a median of under 1% (at most 87%).", "On 10 structures, a cutoff of 800 eV with finer grids (or on a metal a finer k-mesh and semicore shells) moved the bands above 1200 cm⁻¹ by a median 0.4% (at most 0.9%), and moved or split the lower ones by a median 0.2% (at most 2.1%). The former's intensities of over 10 km/mol changed by a median 3% (at most 25%).", "Wavenumbers are unscaled, and are for this one structure at rest, with its periodic images moving in phase. Overtones, Fermi resonances, line widths, temperature, other conformers and sites, and coupling to groups that are held are all left out."], "before_the_step": {"moving_atoms": "Si₂H₄", "modes_given": "11 of 18", "bands": [{"assignment": "Si–H stretch of SiH₂ on two Si", "at": "Si11 Si12", "modes": 4, "harmonic_per_cm": {"r²SCAN+rVV10": 2171, "rev-vdW-DF2": 2102, "PBEsol": 2096}, "range_per_cm": [2160, 2207], "by_field_per_cm": {"normal": 2191, "in_plane": 2169}, "with_anharmonicity_per_cm": 2093, "harmonic_with_D_per_cm": 1560, "bond_Å": {"r²SCAN+rVV10": 1.49, "rev-vdW-DF2": 1.501, "PBEsol": 1.505}, "force_constant_eV_per_Å2": 16.1}, {"assignment": "scissor of SiH₂ on two Si", "at": "Si11 Si12", "modes": 2, "harmonic_per_cm": {"r²SCAN+rVV10": 912, "rev-vdW-DF2": 881, "PBEsol": 852}, "range_per_cm": [902, 921], "by_field_per_cm": {"normal": 921, "in_plane": 902}, "harmonic_with_D_per_cm": 658}, {"assignment": "wag of SiH₂ on two Si", "at": "Si11 Si12", "modes": 2, "harmonic_per_cm": {"r²SCAN+rVV10": 662, "rev-vdW-DF2": 635, "PBEsol": 622}, "range_per_cm": [649, 662], "harmonic_with_D_per_cm": 502, "normal_intensity_km_per_mol": {"r²SCAN+rVV10": 0.0, "rev-vdW-DF2": 0.0, "PBEsol": 0.0}}, {"assignment": "twist of SiH₂ on two Si", "at": "Si11 Si12", "modes": 2, "harmonic_per_cm": {"r²SCAN+rVV10": 606, "rev-vdW-DF2": 581, "PBEsol": 577}, "range_per_cm": [602, 606], "harmonic_with_D_per_cm": 429, "normal_intensity_km_per_mol": {"r²SCAN+rVV10": 0.0, "rev-vdW-DF2": 0.0, "PBEsol": 0.0}}, {"assignment": "rock of SiH₂ on two Si", "at": "Si11 Si12", "coupling_percent": 8, "modes": 1, "harmonic_per_cm": {"r²SCAN+rVV10": 381, "rev-vdW-DF2": 368, "PBEsol": 356}, "harmonic_with_D_per_cm": 302, "normal_intensity_km_per_mol": {"r²SCAN+rVV10": 0.0, "rev-vdW-DF2": 0.0, "PBEsol": 0.0}}], "agreement": "rev-vdW-DF2's wavenumbers lie a mean 3.6% below r²SCAN+rVV10's, and it agrees on the order of 1 of 1 pair of bands 20 to 200 cm⁻¹ apart. PBEsol's wavenumbers lie a mean 5.5% below r²SCAN+rVV10's, and it agrees on the order of 1 of 1 pair of bands 20 to 200 cm⁻¹ apart.", "positions_Å": "Si11 7.55 7.69 13.85; Si12 11.66 7.69 13.85; H145 6.17 7.69 14.42; H146 13.04 7.69 14.42; H161 8.50 7.69 15.00; H162 10.72 7.69 15.00"}, "after_the_step": {"moving_atoms": "SiH₂", "modes_given": "6 of 9", "bands": [{"assignment": "Si–H stretch of SiH on two Si", "at": "Si12", "modes": 1, "harmonic_per_cm": {"r²SCAN+rVV10": 2166, "rev-vdW-DF2": 2088, "PBEsol": 2091}, "with_anharmonicity_per_cm": 2086, "harmonic_with_D_per_cm": 1558, "bond_Å": {"r²SCAN+rVV10": 1.492, "rev-vdW-DF2": 1.505, "PBEsol": 1.508}, "force_constant_eV_per_Å2": 16.2}, {"assignment": "antisymmetric stretch of H on two Si", "at": "H162", "modes": 1, "harmonic_per_cm": {"r²SCAN+rVV10": 1585, "rev-vdW-DF2": 1510, "PBEsol": 1538}, "harmonic_with_D_per_cm": 1127}, {"assignment": "bend of H on two Si", "at": "H162", "share_percent": 64, "mixed_with": "bend of SiH on two Si (33%)", "modes": 1, "harmonic_per_cm": {"r²SCAN+rVV10": 812, "rev-vdW-DF2": 792, "PBEsol": 793}, "harmonic_with_D_per_cm": 599, "normal_intensity_km_per_mol": {"r²SCAN+rVV10": 0.7, "rev-vdW-DF2": 0.9, "PBEsol": 0.1}}, {"assignment": "bend of SiH on two Si", "at": "Si12", "modes": 1, "harmonic_per_cm": {"r²SCAN+rVV10": 655, "rev-vdW-DF2": 628, "PBEsol": 616}, "harmonic_with_D_per_cm": 495, "normal_intensity_km_per_mol": {"r²SCAN+rVV10": 0.0, "rev-vdW-DF2": 0.0, "PBEsol": 0.0}}, {"assignment": "bend of H on two Si", "at": "H162", "modes": 1, "harmonic_per_cm": {"r²SCAN+rVV10": 576, "rev-vdW-DF2": 558, "PBEsol": 534}, "harmonic_with_D_per_cm": 408, "normal_intensity_km_per_mol": {"r²SCAN+rVV10": 0.0, "rev-vdW-DF2": 0.0, "PBEsol": 0.0}}, {"assignment": "bend of SiH on two Si", "at": "Si12", "share_percent": 69, "mixed_with": "bend of H on two Si (30%)", "modes": 1, "harmonic_per_cm": {"r²SCAN+rVV10": 477, "rev-vdW-DF2": 450, "PBEsol": 493}, "harmonic_with_D_per_cm": 339, "normal_intensity_km_per_mol": {"r²SCAN+rVV10": 0.1, "rev-vdW-DF2": 0.1, "PBEsol": 0.1}}], "agreement": "rev-vdW-DF2's wavenumbers lie a mean 4.0% below r²SCAN+rVV10's, and it agrees on the order of 4 of 4 pairs of bands 20 to 200 cm⁻¹ apart. PBEsol's wavenumbers lie a mean 3.1% below r²SCAN+rVV10's, and it agrees on the order of 4 of 4 pairs of bands 20 to 200 cm⁻¹ apart.", "positions_Å": "Si12 11.12 7.69 13.72; H146 11.76 7.69 15.07; H162 9.59 7.69 14.27"}, "difference_spectrum": {"about": "r²SCAN+rVV10's harmonic spectrum of the moving groups alone, after the step less before, for a field along the normal, with Gaussian lines 20 cm⁻¹ wide at half height. These are its largest peaks above 990 cm⁻¹ that come from the bands given, each as the km/mol of one line of the same height. A band that only shifts makes a loss beside a gain, though one of the two can be too low or too weak to be listed. Gases aren't included. Nor are any groups that were held, whose intensities can change by as much or more, as an adsorbate screens or turns them.", "peaks": [{"per_cm": 2207, "mostly": "Si–H stretch of SiH₂ on two Si"}, {"per_cm": 2170, "mostly": "Si–H stretch of SiH on two Si"}, {"per_cm": 2152, "mostly": "Si–H stretch of SiH₂ on two Si"}, {"per_cm": 1585, "mostly": "antisymmetric stretch of H on two Si"}], "held_groups": "By PBEsol's forces in fields of ±0.1 V/Å, and with each bond as a local mode, the held bonds' stretches' summed normal intensity goes from 182 to 178 km/mol for 14 Si–H."}, "run_times": ["r²SCAN+rVV10 relaxation in VASP, after a rough warm-up in PBEsol, 2 runs (160 to 162 atoms): 439 to 1,571 s each on 32 vCPUs (AMD EPYC).", "r²SCAN+rVV10 force constants and dipole derivatives by finite differences in VASP, after a rough warm-up in PBEsol, 3 runs (160 to 162 atoms): 5,173 to 10,420 s each on 32 vCPUs (AMD EPYC, Intel Xeon).", "r²SCAN+rVV10 forces in two fields along the normal in VASP, after a rough warm-up in PBEsol, 2 runs (160 to 162 atoms): 937 to 964 s each on 32 vCPUs (AMD EPYC, Intel Xeon).", "rev-vdW-DF2 relaxation in VASP, after a rough warm-up in PBEsol, 2 runs (160 to 162 atoms): 868 to 1,008 s each on 16 vCPUs (AMD EPYC).", "rev-vdW-DF2 force constants and dipole derivatives by finite differences in VASP, after a rough warm-up in PBEsol, 2 runs (160 to 162 atoms): 6,041 to 10,792 s each on 16 vCPUs (AMD EPYC).", "rev-vdW-DF2 forces in two fields along the normal in VASP, after a rough warm-up in PBEsol, 2 runs (160 to 162 atoms): 802 to 1,053 s each on 16 vCPUs (AMD EPYC, Intel Xeon).", "PBEsol relaxation in VASP, after a rough warm-up in PBEsol, 2 runs (160 to 162 atoms): 676 to 953 s each on 16 vCPUs (AMD EPYC, Intel Xeon).", "PBEsol force constants and dipole derivatives by finite differences in VASP, after a rough warm-up in PBEsol, 2 runs (160 to 162 atoms): 3,553 to 5,800 s each on 16 vCPUs (AMD EPYC).", "PBEsol Born charges by perturbation theory in VASP, after a rough warm-up in PBEsol, 2 runs (160 to 162 atoms): 1,909 to 2,029 s each on 16 vCPUs (AMD EPYC).", "PBEsol forces in two fields along the normal in VASP, after a rough warm-up in PBEsol, 2 runs (160 to 162 atoms): 534 to 678 s each on 16 vCPUs (AMD EPYC)."]}